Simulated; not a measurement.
{"material": "amorphous Ta₅₇Ge₄₃ oxide", "family": "optical oxide films and glasses", "design": {"base": "Ta", "second": "Ge", "second_percent": 43, "third": null, "third_percent": 0, "fourth": null, "fourth_percent": 0}, "nominal_atomic_percent": {"Ge": 13.09, "O": 69.56, "Ta": 17.35}, "method": "One cell of this glass, which learned potentials quenched from the melt and DFT then relaxed. One cell's values scatter about the glass's. Springs kept the hot anions from pairing. So fast a quench leaves more disorder than a real glass has, and the composition may really crystallise or unmix. VASP then calculated the cells in r²SCAN+rVV10 at one k-point, without spin. A cell counts as relaxed if no force is over 0.15 eV/Å. A learned potential proposes how the ions follow a strain or a field, and directions in which it slides are pinned. That can leave one cell's modulus a fifth too high. The moduli are Voigt's averages, an upper bound. Neighbours are counted within 1.32 times the cation's usual distance to its three nearest anions, and their means are over the cations. The mean bond length averages each kind of bond's median. The formation energy is from the elements' crystals and molecules, whose runs had their own cutoff and k-meshes, with no correction. The electrons' responses are plain r²SCAN's. The spectrum is of independent electrons on a finer mesh, with the empty bands raised by HSE06's shift. Tauc's line is fitted where α is 30,000 to 200,000 per cm, and no gap is given where it ends well below the cells' lowest transitions. The index is at 633 nm, from ε∞ in a finite field, with that spectrum's dispersion.", "check_against_measurements": {"summary": "Against measurements on dense films and bulk glasses of oxides and oxynitrides, this method's mean error, and its root-mean-square error in a change, were: density 1% low and 5% (45 cases); Young's modulus 18% low and 21% (29 cases); index 1% high and 3% (34 cases); dielectric constant κ 3% low and 37% (76 cases); Tauc gap 13% low and 23% (31 cases, and 1 with no value). Over amorphous materials of all sorts, they were 1% high and 2% for 50 bond lengths, and 1% high and 13% for 53 coordination numbers. No formation energy or thermal conductivity was compared.", "properties": {"density": {"bar": "met", "least_change_taken_as_resolved": "12%"}, "Young's modulus": {"bar": "missed, with an error in a change of 21% (23% among films), against a bar of 11% and 64% for predicting no change", "least_change_taken_as_resolved": "26%"}, "refractive index": {"bar": "missed, with an error in a change of 4.1% among films, against a bar of 3.5% and 19% for predicting no change", "least_change_taken_as_resolved": "7%"}, "dielectric constant κ": {"bar": "missed, with an error in a change of 37% (45% among films), against a bar of 15% and 90% for predicting no change", "least_change_taken_as_resolved": "57%"}, "Tauc gap": {"bar": "missed, with an error in a change of 23%, against a bar of 9% and 39% for predicting no change", "least_change_taken_as_resolved": "26%"}, "mean bond length": {"bar": "missed, with an error in a change of 2.7% among films, against a bar of 2% and 22% for predicting no change", "least_change_taken_as_resolved": "4%"}, "mean coordination number": {"bar": "missed, with an error in a change of 13% (15% among films), against a bar of 10% and 69% for predicting no change", "least_change_taken_as_resolved": "17%"}}}, "atoms_in_the_cell": {"Ge": 13, "O": 71, "Ta": 18}, "density_g_per_cm3": 6.135, "youngs_modulus_gpa": 80.953, "mean_coordination": 5.032, "mean_bond_length_angstrom": 1.878, "formation_energy_ev_per_atom": -2.52, "static_dielectric_constant": 12.644, "refractive_index": 1.936, "tauc_gap_ev": 5.201, "bulk_modulus_gpa": 54.043, "shear_modulus_gpa": 32.372, "electronic_dielectric_constant": 3.624, "hse06_gap_between_levels_at_gamma_ev": 5.057, "failures": [], "structure_from_the_learned_potential": {"cubic_cell_side_angstrom": 11.418, "positions_angstrom": {"Ge": [[10.276, 9.313, 0.277], [8.699, 10.162, 5.49], [5.923, 7.988, 1.082], [7.168, 3.701, 8.617], [2.425, 7.141, 8.2], [6.837, 0.472, 7.529], [0.24, 10.108, 6.503], [0.743, 2.223, 5.184], [5.319, 4.098, 6.31], [3.914, 1.82, 8.12], [4.867, 3.036, 10.859], [1.277, 4.366, 7.286], [7.87, 10.038, 2.315]], "O": [[10.657, 7.603, 0.127], [1.368, 3.784, 5.629], [6.022, 3.962, 9.922], [6.694, 4.631, 7.23], [7.499, 11.4, 5.987], [0.036, 10.873, 8.073], [2.978, 11.315, 0.785], [4.135, 3.377, 7.385], [6.599, 6.18, 3.319], [4.127, 1.637, 2.886], [9.437, 1.451, 1.867], [9.138, 6.218, 2.886], [3.618, 10.444, 9.343], [4.974, 8.032, 4.898], [8.805, 9.4, 7.138], [4.215, 1.787, 9.822], [9.169, 9.747, 10.429], [4.541, 4.574, 2.973], [9.367, 7.481, 8.873], [5.062, 0.62, 7.426], [1.572, 5.679, 11.049], [7.286, 10.838, 8.827], [0.836, 7.295, 9.003], [10.769, 1.992, 4.119], [3.492, 3.899, 0.043], [3.124, 10.341, 3.109], [2.596, 8.717, 7.496], [7.149, 3.828, 2.169], [7.567, 8.452, 1.593], [4.387, 10.587, 5.43], [1.824, 10.435, 5.909], [9.454, 6.564, 6.148], [5.046, 9.377, 7.679], [8.971, 4.859, 0.427], [0.043, 1.634, 6.647], [1.833, 2.248, 1.547], [5.707, 2.277, 0.784], [5.246, 8.994, 11.273], [8.657, 8.643, 4.556], [8.728, 4.319, 9.105], [7.411, 11.204, 1.014], [1.324, 4.93, 2.22], [1.554, 3.054, 8.423], [11.405, 3.576, 11.31], [2.379, 5.725, 7.203], [5.663, 2.987, 5.002], [6.249, 10.162, 3.155], [3.983, 6.996, 9.047], [11.177, 5.125, 7.749], [0.575, 11.416, 2.522], [2.641, 8.583, 10.597], [1.583, 7.548, 1.565], [11.364, 8.358, 6.596], [11.307, 8.085, 3.511], [2.602, 0.784, 7.596], [2.004, 1.39, 4.349], [4.74, 5.527, 5.584], [2.829, 6.72, 3.984], [4.744, 7.936, 2.396], [9.716, 10.028, 1.783], [10.448, 10.718, 5.294], [6.645, 8.193, 9.276], [10.428, 2.119, 9.335], [1.417, 0.698, 10.036], [11.362, 5.841, 4.457], [6.879, 1.571, 3.058], [7.326, 2.076, 8.006], [6.426, 6.355, 0.623], [0.532, 9.777, 11.281], [8.321, 2.335, 11.088], [8.608, 10.991, 3.703]], "Ta": [[4.724, 8.696, 9.413], [1.146, 7.459, 11.173], [7.534, 1.595, 1.318], [5.448, 2.912, 3.128], [2.239, 10.592, 10.734], [2.455, 0.685, 2.619], [0.46, 1.358, 8.49], [7.732, 5.54, 1.767], [10.319, 0.452, 3.152], [9.883, 7.133, 4.331], [3.463, 10.412, 7.061], [10.569, 6.932, 7.608], [4.675, 9.563, 3.857], [8.203, 9.149, 8.915], [1.191, 6.594, 3.216], [4.824, 6.36, 3.898], [1.672, 3.924, 0.697], [9.62, 3.528, 10.582]]}}, "structure_relaxed_by_dft": {"cubic_cell_side_angstrom": 11.305, "positions_angstrom": {"Ge": [[10.198, 9.244, 0.252], [8.557, 10.101, 5.427], [5.835, 7.878, 0.983], [7.116, 3.697, 8.547], [2.437, 7.003, 8.175], [6.637, 0.495, 7.471], [0.222, 9.887, 6.391], [0.698, 2.198, 5.101], [5.305, 4.105, 6.262], [3.586, 1.968, 8.061], [4.801, 3.05, 10.757], [1.335, 4.275, 7.188], [7.783, 9.911, 2.245]], "O": [[10.545, 7.525, 0.151], [1.44, 3.717, 5.524], [5.976, 3.978, 9.854], [6.668, 4.663, 7.175], [7.335, 0.008, 5.926], [11.294, 10.692, 7.955], [3.053, 11.253, 0.799], [4.043, 3.451, 7.271], [6.557, 6.14, 3.269], [4.109, 1.557, 2.981], [9.352, 1.438, 1.763], [9.09, 6.1, 2.915], [3.672, 10.435, 9.263], [4.969, 7.99, 4.854], [8.735, 9.362, 7.076], [4.073, 1.843, 9.727], [9.094, 9.706, 10.309], [4.484, 4.522, 2.959], [9.277, 7.399, 8.834], [4.868, 0.745, 7.359], [1.552, 5.627, 10.955], [7.151, 10.765, 8.778], [0.825, 7.205, 8.916], [10.632, 2.0, 4.018], [3.487, 3.959, 0.118], [3.0, 10.134, 3.067], [2.819, 8.648, 7.715], [7.079, 3.791, 2.098], [7.496, 8.313, 1.521], [4.372, 10.586, 5.305], [1.857, 10.087, 5.874], [9.267, 6.38, 6.171], [5.133, 9.406, 7.537], [8.945, 4.838, 0.416], [11.265, 1.737, 6.601], [1.865, 2.244, 1.62], [5.595, 2.214, 0.783], [5.185, 8.92, 11.077], [8.502, 8.537, 4.556], [8.698, 4.333, 8.981], [7.341, 11.054, 0.913], [1.256, 4.915, 2.267], [1.744, 2.941, 8.326], [0.028, 3.481, 11.207], [2.323, 5.715, 7.028], [5.69, 2.977, 4.978], [6.16, 10.074, 3.025], [3.998, 6.789, 8.997], [11.106, 4.928, 7.765], [0.565, 11.277, 2.41], [2.663, 8.506, 10.468], [1.597, 7.509, 1.585], [11.196, 8.145, 6.487], [11.135, 8.034, 3.511], [2.448, 0.732, 7.474], [1.93, 1.224, 4.387], [4.721, 5.536, 5.542], [2.806, 6.741, 4.002], [4.665, 7.83, 2.317], [9.628, 9.927, 1.771], [10.351, 10.604, 5.216], [6.562, 8.055, 9.123], [10.322, 2.057, 9.246], [1.406, 0.697, 9.954], [11.286, 5.82, 4.57], [6.863, 1.541, 3.007], [7.238, 2.078, 7.919], [6.335, 6.24, 0.559], [0.571, 9.669, 11.142], [8.176, 2.362, 10.903], [8.496, 10.883, 3.652]], "Ta": [[4.642, 8.594, 9.211], [1.153, 7.416, 11.085], [7.443, 1.56, 1.233], [5.423, 2.859, 3.12], [2.313, 10.514, 10.634], [2.435, 0.636, 2.62], [0.417, 1.236, 8.379], [7.678, 5.506, 1.729], [10.208, 0.431, 3.065], [9.744, 7.037, 4.384], [3.505, 10.378, 6.958], [10.439, 6.743, 7.592], [4.614, 9.467, 3.784], [8.086, 9.084, 8.822], [1.161, 6.581, 3.251], [4.774, 6.304, 3.833], [1.663, 3.909, 0.747], [9.555, 3.504, 10.457]]}}, "run_times": ["melt and quench on the learned potential PET-MAD-S 1.6 (with VASP's single points, to correct its pressure), 6 runs (98 to 102 atoms): 5,612 to 14,751 s each on 4 vCPUs (AMD EPYC, Intel Xeon).", "r²SCAN+rVV10 relaxation in VASP, 6 runs (98 to 102 atoms): 1,117 to 2,859 s each on 16 vCPUs (AMD EPYC, Intel Xeon).", "r²SCAN response to a field in VASP, 4 runs (98 to 102 atoms): 2,785 to 3,146 s each on 16 vCPUs (AMD EPYC, Intel Xeon).", "r²SCAN+rVV10 force constants in VASP, 4 runs (98 to 102 atoms): 1,202 to 2,083 s each on 16 vCPUs (AMD EPYC).", "r²SCAN+rVV10 elastic constants in VASP, 6 runs (98 to 102 atoms): 1,736 to 2,415 s each on 16 vCPUs (AMD EPYC, Intel Xeon).", "HSE06 levels in VASP, 4 runs (98 to 102 atoms): 250 to 414 s each on 16 vCPUs (AMD EPYC, Intel Xeon).", "r²SCAN optical spectrum in VASP, 4 runs (98 to 102 atoms): 761 to 931 s each on 16 vCPUs (AMD EPYC, Intel Xeon).", "r²SCAN response to a field in VASP (again, by damped steps, as the Born charges had missed their sum rule) (98 atoms): 4,878 s on 16 vCPUs (AMD EPYC)."]}